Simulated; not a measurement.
{"formula": "VSb3(PO4)6", "space_group": "P1", "property": "band gap", "method": {"name": "HSE06, without phonons or spin–orbit coupling, but for the values that name the coupling", "program": "dft", "known_error": "In our tests on seven magnetic oxides of Ti or V, HSE06's gap was 0.9 to 2.2 eV wider than the measured one."}, "notes": ["Excitations within a partly filled d shell can absorb light far below this gap.", "That is with the moments along c, and is only an estimate, since a magnet's band edges may be other states in the two methods.", "Coordinates of k are in the reciprocal axes of the conventional cell.", "The remaining notes are on the crystal's structure and ground state.", "r²SCAN+U can choose the wrong magnetic order, or give one to a crystal that really has none.", "With a U, an order of the d orbitals can distort a crystal far more than it really does."], "caution": "The crystal's structure or ground state is in some doubt; see the notes after the results.", "structure": {"cell": {"a": 8.294, "b": 8.297, "c": 8.869, "alpha": 117.85, "beta": 90.01, "gamma": 119.97}, "sites": [["V", "1a", 0, 0, 0], ["Sb", "1a", 0.207, 0.4169, 0.6265], ["Sb", "1a", 0.5064, 0.0146, 0.5234], ["Sb", "1a", 0.7136, 0.4292, 0.1452], ["P", "1a", 0.1026, 0.5003, 0.3243], ["P", "1a", 0.3151, 0.2146, 0.8228], ["P", "1a", 0.3944, 0.2181, 0.3231], ["P", "1a", 0.6065, 0.9228, 0.8233], ["P", "1a", 0.8215, 0.9262, 0.3225], ["P", "1a", 0.8972, 0.5049, 0.8224], ["O", "1a", 0.0174, 0.0939, 0.4777], ["O", "1a", 0.033, 0.4225, 0.7749], ["O", "1a", 0.0559, 0.3007, 0.1537], ["O", "1a", 0.0747, 0.4617, 0.4807], ["O", "1a", 0.1182, 0.1014, 0.8429], ["O", "1a", 0.2429, 0.0915, 0.15], ["O", "1a", 0.3156, 0.6946, 0.3733], ["O", "1a", 0.3365, 0.0354, 0.6746], ["O", "1a", 0.3484, 0.3841, 0.7747], ["O", "1a", 0.3763, 0.0557, 0.3737], ["O", "1a", 0.3811, 0.4014, 0.4774], ["O", "1a", 0.3889, 0.7389, 0.7761], ["O", "1a", 0.4806, 0.3534, 0.9989], ["O", "1a", 0.6022, 0.342, 0.3103], ["O", "1a", 0.6365, 0.9748, 0.6745], ["O", "1a", 0.6433, 0.1258, 0.9992], ["O", "1a", 0.6765, 0.9942, 0.3726], ["O", "1a", 0.6967, 0.3352, 0.6737], ["O", "1a", 0.7372, 0.7055, 0.3097], ["O", "1a", 0.7399, 0.859, 0.8425], ["O", "1a", 0.8481, 0.9055, 0.1501], ["O", "1a", 0.8699, 0.5141, 0.9981], ["O", "1a", 0.9664, 0.5717, 0.3103], ["O", "1a", 0.9825, 0.7221, 0.8435]], "relaxed_in": "r²SCAN+U (U = 1 eV on V)", "starting_structure": "a calculated one from the Alexandria database"}, "values": {"band_gap_eV": 2.69, "gap_type": "direct", "valence_top_at": "Γ", "conduction_bottom_at": "Γ", "least_direct_gap_eV": 2.69, "band_gap_with_spin_orbit_eV": 2.7, "sizes_of_the_largest_moments_within_atomic_spheres_μB": {"V": 1.54}}, "ground_state": {"method": "r²SCAN+U", "program": "dft", "energy_above_hull_meV_per_atom": 0, "band_gap_eV": 1.48, "band_gap_with_spin_orbit_eV": 1.48, "magnetic_order": "ferromagnetic", "kind_of_order_is_decided_in_this_method": false}, "notes_on_the_results": {"notes": ["Both edges belong to the majority spin.", "The valence bands are as high at the zone-boundary point k = (0.5, 0, −0.5), to within 0.01 eV.", "The gap with spin–orbit coupling is HSE06's, plus the 0.01 eV that the coupling adds to the gap in r²SCAN+U on this structure.", "The remaining notes are on the crystal's structure and ground state.", "The crystal's structure is within 0.1 Å of space group R3.", "The crystal's relaxation began in space group R3 with 34 atoms in the primitive cell, and didn't keep that symmetry.", "The magnetic order is undecided, since the lowest states are too close to rank with confidence. The spins lie 8.3 Å or more apart and hardly couple, so they would be paramagnetic at all but the lowest temperatures."]}, "run_times": {"this_property": ["HSE06 single point with band energies (34 atoms, 3×3×3 k-mesh, bands at 8 k-points, spin-polarised): 2.9 min on 32 vCPUs (AMD EPYC)."]}}